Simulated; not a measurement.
{"formula": "AgAlSe2", "space_group": "P-4m2", "property": "large polarons", "method": {"name": "r²SCAN+rVV10, by Fröhlich's model and Feynman's solution of it, from the band masses, the Born charges and the vibrations at Γ, with the response to a field in r²SCAN", "program": "dft", "known_error": "In our tests on six simple semiconductors and halides, the electrons' coupling lay within 20% of the value that follows from measurements in five (listed by Devreese, arXiv:cond-mat/0004497) and was half of it in CuCl (whose measured phonon we took from memory), and holes, edges of d or f bands and compounds of Pb, Bi or Po weren't tested."}, "notes": ["Spin–orbit coupling is left out. Where an edge is made of the levels of Se, other than s levels, it can change that carrier's mass severalfold, and the other values change with the mass.", "Masses are in electron masses, at the polar phonons' energy from each band edge, and α is the Fröhlich coupling. The model leaves out short-range forces, which can trap a carrier whatever its α.", "The remaining notes are on the crystal's structure and ground state.", "r²SCAN+rVV10 puts Cu's and Ag's filled d levels too high, so such a compound's gap is typically 0.6 to 1.1 eV too narrow, and can close."], "caution": "Some of these results are doubtful; see the notes after them.", "values": {"electron_frohlich_coupling": 0.341, "electron_polaron_binding_meV": 12, "electron_polaron_mass_m_e": 0.17, "hole_frohlich_coupling": 0.793, "hole_polaron_binding_meV": 28, "hole_polaron_mass_m_e": 1.1, "mean_longitudinal_polar_phonon_meV": 35}, "structure": {"cell": {"a": 3.921, "c": 6.309}, "sites": [["Ag", "1a", 0, 0, 0], ["Al", "1c", 0.5, 0.5, 0.5], ["Se", "2g", 0, 0.5, 0.2788]], "relaxed_in": "r²SCAN+rVV10", "starting_structure": "a calculated one from the Alexandria database"}, "ground_state": {"method": "r²SCAN+rVV10", "program": "dft", "energy_above_hull_meV_per_atom": 36, "magnetic_order": "none"}, "notes_on_the_results": {"notes": ["ε∞ is 6.13 and ε₀ is 8.27, and 1/ε∞ − 1/ε₀, as a mean over directions, is 0.0422. The longitudinal polar modes that screen most lie between 19 and 51 meV.", "Electrons, at Γ: the conductivity mass is 0.16, and α uses ⟨√m⟩² = 0.16. Summed over the polar modes, α is 0.34, and with a mean phonon of 35 meV the length √(ħ/2mω) is 26.0 Å. The polaron is bound by 12.0 meV, and its mass is 0.17.", "Holes, at Γ: the conductivity mass is 0.94, and α uses ⟨√m⟩² = 0.84, over 2 bands. Summed over the polar modes, α is 0.79, and with a mean phonon of 35 meV the length √(ħ/2mω) is 11.4 Å. The polaron is bound by 28.2 meV, and its mass is 1.1. With the band's anisotropy, the coupling is taken to add to the polaron's mass as α = 0.89 would in a round band. By direction and band, the masses run from about 0.17 to 7.2 or more, so one mass stands for them only roughly. Another valley at R, 0.07 eV further from the gap, is left out.", "With so narrow a calculated gap, ε∞ and a light band's mass can be far off, and the polarons' values with them.", "The remaining notes are on the crystal's structure and ground state.", "The crystal lies 36 meV per atom above another structure of this formula, a measured one (COD 1509160) in space group I-42d."]}, "run_times": {"this_property": ["r²SCAN+rVV10 finite-difference Γ-point phonons with their ground state (4 atoms, 216 k-points): 18 s on 16 vCPUs (AMD EPYC).", "r²SCAN DFPT permittivity and Born charges with their ground state (4 atoms, 216 k-points, further k-points of its own for the field's response): 30 s on 4 vCPUs (AMD EPYC).", "r²SCAN+rVV10 single point with band energies, 4 runs (4 atoms, 96 k-points): from 5 s (bands at 4 k-points) to 8 s (bands at 49 k-points) on 4 vCPUs (AMD EPYC), summing to 25 s.", "Together these used 8.5 vCPU-minutes."]}}